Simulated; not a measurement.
{"formula": "YScSb", "space_group": "I4/mmm", "property": "relaxed structure and formation energy", "method": {"name": "r²SCAN+rVV10", "program": "dft", "known_error": "On compounds with a large volume per atom in our tests, it missed measured formation enthalpies by 0.06 eV per atom and volumes by 1.7% on average. Its competing phases and elements may have used any of our builds. Put on one zero, their energies agreed within 0.13 meV per atom in nine of ten, but about one magnetic run in fifty ended in another state."}, "notes": ["A learned potential took the relaxation's first steps, and DFT finished it. No distortion of lower symmetry was looked for, except any that an order of spins or orbitals brings, so the crystal may be unstable against one.", "The values with spin–orbit coupling rest on a further run, with no atom moved and the spins started along c. All the others leave it out.", "The hull is built from a list of measured and predicted phases of these elements, in the same method. Most of those were relaxed by a learned potential and then loosely by DFT, which in a few left the potential's cell as it was.", "In our tests the cohesive energies of 22 transition metals missed by 0.4 eV per atom on average, and a compound carries its elements' errors in proportion.", "The states at the Fermi level are averaged over about 0.1 eV.", "The formation energy is relative to hcp Y (ferromagnetic in r²SCAN+rVV10, unlike the real metal; the moments lower that metal by about 40 meV per Y atom), hcp Sc (ferromagnetic in r²SCAN+rVV10, unlike the real metal; the moments lower that metal by about 40 meV per Sc atom) and rhombohedral Sb.", "r²SCAN+rVV10 can give a metal moments that are too large, or that the real one lacks, and can choose the wrong order."], "values": {"formation_energy_eV_per_atom": -1.008, "energy_above_hull_meV_per_atom": 22, "cohesive_energy_eV_per_atom": 4.79, "band_gap_eV": 0.0, "states_at_fermi_level_per_eV_per_atom": 0.85, "unenhanced_sommerfeld_coefficient_mJ_per_K2_per_mol_of_atoms": 1.99, "density_g_per_cm3": 5.52, "volume_Å3_per_atom": 25.63, "magnetic_order": "ferromagnetic", "kind_of_order_is_decided_in_this_method": true, "net_moment_μB_per_formula_unit": 1.37, "formation_energy_with_spin_orbit_eV_per_atom": -1.007, "band_gap_with_spin_orbit_eV": 0.0, "states_at_fermi_level_with_spin_orbit_per_eV_per_atom": 0.84, "dimensions_of_bonding": 3, "is_polar": false, "nearest_neighbours_Å": {"Sc–Sb": 3.05, "Y–Sb": 3.15}, "neighbours": {"Y": "5 Sb at 3.15 Å, 4 Sc at 3.61 Å and 4 Y at 3.89 Å", "Sc": "4 Sb at 3.05 Å, 4 Sc at 3.07 Å and 4 Y at 3.61 Å", "Sb": "4 Sc at 3.05 Å and 5 Y at 3.15 Å"}, "lowest_mixture_of_other_formulas": [{"formula": "Y3Sc2Sb3", "space_group": "P6_3/mcm", "share_of_atoms": 0.667, "formation_energy_eV_per_atom": -1.09, "structure_is_from": "Alexandria"}, {"formula": "YSc2Sb", "space_group": "Cmcm", "share_of_atoms": 0.333, "formation_energy_eV_per_atom": -0.753, "structure_is_from": "Alexandria"}], "energy_above_that_mixture_meV_per_atom": -30}, "structure": {"cell": {"a": 4.335, "c": 16.368}, "sites": [["Y", "4e", 0, 0, 0.1766], ["Sc", "4c", 0, 0.5, 0], ["Sb", "4e", 0, 0, 0.3689]], "relaxed_in": "r²SCAN+rVV10", "before_relaxation": {"source": "a calculated one from the Open Quantum Materials Database", "space_group": "I4/mmm", "cell": {"a": 4.347, "c": 16.289}, "sites": [["Y", "4e", 0, 0, 0.1762], ["Sc", "4c", 0, 0.5, 0], ["Sb", "4e", 0, 0, 0.369]]}}, "notes_on_the_results": {"notes": ["The crystal lies 22 meV per atom above another structure of this formula, one built by analogy with a form of TbScSb, in space group P4/nmm. That structure has a formation energy of −1.030 eV per atom and 25.5 Å³ per atom, and is listed with 6 atoms in its primitive cell. On its own mesh of k-points, that structure's gap is zero in r²SCAN+rVV10 (a full calculation may find another magnetic order, and a gap that differs by about 1 eV).", "The relaxed crystal is itself among the listed phases, one built by analogy."]}, "run_times": {"relaxation_and_ground_state": ["The learned potential PET-MAD, first guess at the structure, which DFT may not use (6 atoms): 13 s on 4 vCPUs (AMD EPYC).", "r²SCAN+rVV10 single point, 7 runs (6 atoms): from 5 s (64 k-points, spin-polarised) to 25 s (576 k-points, spin-polarised) on 4 vCPUs (AMD EPYC), summing to 1.8 min.", "r²SCAN+rVV10 single point, 6 runs (spin-polarised): from 8 s (12 atoms, 196 k-points, light settings) to 79 s (24 atoms, 144 k-points, light settings) on 16 vCPUs, summing to 2.8 min.", "r²SCAN+rVV10 relaxation, 3 runs (spin-polarised): from 8 s (6 atoms, 243 k-points, 5 steps) to 61 s (24 atoms, 72 k-points, 5 steps) on 16 vCPUs, summing to 83 s.", "r²SCAN+rVV10 single point, 3 runs (spin-polarised, light settings): from 23 s (6 atoms, 400 k-points) to 3.4 min (24 atoms, 144 k-points) on 16 vCPUs, summing to 4.3 min.", "r²SCAN+rVV10 single point with band energies (6 atoms, 576 k-points, bands at 157 k-points, spin-polarised): 12 s on 16 vCPUs (AMD EPYC).", "r²SCAN+rVV10 single point with density of states (6 atoms, 147 k-points, 1,176-point k-mesh for the density of states, spin-polarised): 10 s on 16 vCPUs (Intel Xeon).", "r²SCAN+rVV10+SOC single point with density of states (6 atoms, 147 k-points, 1,176-point k-mesh for the density of states): 34 s on 16 vCPUs (Intel Xeon).", "Together these used 2.6 vCPU-hours."]}}